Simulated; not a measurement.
{"formula": "CuReF6", "space_group": "P-1", "property": "a calculation that gave no result", "of": {"calculation": "magnetocrystalline anisotropy", "settings": {"functional": "r2SCAN", "self-consistent": false}}, "method": {"name": "magnetocrystalline anisotropy, for the crystal as relaxed in r²SCAN", "program": "dft"}, "notes": ["The remaining notes are on the crystal's structure and ground state.", "The magnetic orders were compared without spin–orbit coupling, which is strong on Re, and can change which is lowest.", "r²SCAN can choose the wrong magnetic order, or give one to a crystal that really has none."], "caution": "The crystal's structure or ground state is in some doubt; see the notes after the results.", "structure": {"cell": {"a": 4.949, "b": 5.03, "c": 5.38, "alpha": 63.91, "beta": 89.75, "gamma": 61.32}, "sites": [["Cu", "1a", 0, 0, 0], ["Re", "1f", 0.5, 0, 0.5], ["F", "2i", 0.1162, 0.1386, 0.2507], ["F", "2i", 0.248, 0.1469, 0.745], ["F", "2i", 0.4174, 0.4652, 0.2662]], "relaxed_in": "r²SCAN", "starting_structure": "a calculated one from the Alexandria database"}, "ground_state": {"method": "r²SCAN", "program": "dft", "energy_above_hull_meV_per_atom": 0, "magnetic_order": "antiferromagnetic"}, "notes_on_the_results": {"notes": ["The anisotropy is not settled, since second variation couldn't be solved, and self-consistent runs alone aren't made for an order of so low a symmetry. The finest k-mesh has 80 points, with a smearing of 0.05 eV.", "The remaining notes are on the crystal's structure and ground state.", "The crystal's relaxation began in space group R-3 with 8 atoms in the primitive cell, and didn't keep that symmetry.", "Without a U, the gap in r²SCAN of a compound with moments on an open d shell can be several times too narrow."]}, "run_times": {"this_calculation": ["r²SCAN single point with force-theorem magnetic anisotropy, stopped by an error (16 atoms, 80 k-points, spin-polarised): 30 s on 16 vCPUs (AMD EPYC).", "r²SCAN single point (16 atoms, 80 k-points, spin-polarised): 28 s on 16 vCPUs (Intel Xeon).", "pymatgen, Ewald sums of magnetic dipoles: 1 s on 4 vCPUs (AMD EPYC).", "Together these used 16 vCPU-minutes."]}}